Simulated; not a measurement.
{"formula": "Mg4P6N12S", "space_group": "I-43m", "property": "vacancy", "of": {"defect": "P vacancy", "charge": 0}, "method": {"name": "r²SCAN supercell, relaxed in a fixed cell", "program": "dft", "known_error": "In 25 pure metals the vacancy's energy was 0.3 eV from the measured one on average and up to 1.1 eV off, and five vacancies other than O's in compounds with a gap were 0.2 to 1.1 eV too low; no alloy or metallic compound was checked, and of magnetic compounds only two oxides, whose O vacancies were 0.3 and 0.9 eV too high."}, "notes": ["It is in a supercell of 92 atoms that repeats every 11.7 Å.", "In the compound the chemical potential of P is at most its element's, and wherever it is lower, the vacancy costs less by as much.", "Only the neutral defect was calculated, though in a crystal with a gap a charged one may cost less.", "The remaining notes are on the crystal's structure and ground state.", "The gap in r²SCAN is typically 20 to 30% too narrow, by our tests."], "structure": {"cell": {"a": 8.285}, "sites": [["Mg", "8c", 0.1713, 0.1713, 0.1713], ["P", "12d", 0.25, 0.5, 0], ["N", "24g", 0.1428, 0.1428, 0.4173], ["S", "2a", 0, 0, 0]], "relaxed_in": "r²SCAN", "starting_structure": "a measured one from the Crystallography Open Database"}, "values": {"formation_energy_with_its_atom_put_in_its_element_eV": 8.9, "the_same_with_no_atom_moved_eV": 13.66, "element_as": "black P (space group Cmce; measured enthalpies usually start from red P or else from white P, which lies higher)", "change_of_net_moment_muB": 1.0}, "ground_state": {"method": "r²SCAN", "program": "dft", "energy_above_hull_meV_per_atom": 0, "magnetic_order": "none"}, "notes_on_the_results": {"notes": ["Relaxing moves the nearest atoms: 4 N by 0.10 to 1.20 Å inwards. That counts only the distance from the site, and the whole move is up to 2.06 Å. The distances that shorten by 0.4 Å or more, to under 3.6 Å, are 1 N–N from 2.73 to 1.38 Å, 2 N–N from 2.63 to 1.39 Å, 2 Mg–N from 4.28 to 2.96 Å, 1 N–P from 4.21 to 2.64 Å, 2 N–P from 3.50 to 2.78 Å, 2 N–N from 4.91 to 3.22 Å and 2 more, which may include new bonds.", "The crystal's gap in r²SCAN is 5.52 eV, and the vacancy leaves 2.0 electrons in it, about 0.8 eV above the valence band, and 1.0 electrons in it, about 1.5 eV above the valence band, and 1.0 empty states in it, about 3.0 eV above the valence band.", "A learned potential (PET-OMat) gave DFT its first guess. It also pushed the atoms around this vacancy to look for other minima, and the lowest that it reached in that way led DFT to the form that counts. Such a search can miss a still lower one. Five further starting structures for DFT had a new bond or two between the vacancy's anions, or one anion moved into the empty site. Those gave no clearly lower form. Also relaxed: the same site from a starting structure with bonded anions, 1.28 eV higher (its largest move is N's 0.83 Å, its shortest new contact is N–N at 1.37 Å and its highest filled level lies about 1.1 eV above the valence band); the same site from its first guess, 1.48 eV higher (its largest move is N's 0.77 Å, its shortest new contact is N–N at 1.44 Å and its highest filled level lies about 1.5 eV above the valence band); the same site from a starting structure with bonded anions, 4.25 eV higher (its largest move is N's 0.89 Å, its shortest new contact is N–N at 1.49 Å and its highest filled level lies about 1.4 eV above the valence band)."]}, "run_times": {"this_property": ["The learned potential PET-OMat, relaxations of a supercell with a vacancy (91 atoms, 1 defect position): 2.7 min on 16 vCPUs (AMD EPYC).", "r²SCAN relaxation in a fixed cell, 17 runs (2×2×2 k-mesh): from 23 s (91 atoms, spin-polarised, 3 steps) to 1.9 min (91 atoms, 26 steps) on 16 vCPUs (AMD EPYC), summing to 13 min.", "r²SCAN single point, 18 runs (91 atoms, spin-polarised): from 19 s (2×2×2 k-mesh) to 61 s (16 k-points) on 16 vCPUs (AMD EPYC), summing to 9.4 min.", "r²SCAN single point (23 atoms, 4×4×4 k-mesh): 10 s on 4 vCPUs (AMD EPYC).", "r²SCAN single point (23 atoms, 32 k-points): 11 s on 4 vCPUs (AMD EPYC).", "Together these used 6.8 vCPU-hours.", "Its runs, timed or not, include those on the perfect crystal, but not any shared ones behind its element's energy."]}}